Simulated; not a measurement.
{"formula": "Mn4OF6", "space_group": "P4_2/nmc", "property": "magnetic ordering temperature, exchange couplings and magnons", "method": {"name": "r²SCAN+U (U = 1.7 eV on Mn) fit to collinear orders' energies, with a classical Monte Carlo", "program": "The DFT code and UppASD 6.0.2", "known_error": "On oxides and fluorides with a U it was mostly too low, and came within a quarter of the measured ordering temperature for 7 of 9 in our first test but only 1 of 11 in a second, where it gave 0.1 to 2 times the measured one, and it was far too high for a ferromagnetic iodide."}, "notes": ["These values belong to the calculated collinear order, which may well not be the real one, and another order would have others.", "The couplings are from the energies of collinear orders, with the relaxed crystal held. 13 runs were made, in cells of up to 44 atoms. The k-meshes have 24 to 48 points. The order's distortion, which is averaged out of the structure, is left out of these runs too. It lowers the calculated order, so the model can understate that order's stability and its ordering temperature.", "The model leaves out anisotropy, which can hold a collinear order against a small gain.", "The Curie–Weiss temperature is much rougher than an ordering temperature, and can have the wrong sign where couplings compete.", "A coupling's neighbours are the number of such pairs that an atom of its first site has, on average.", "With the same couplings, quantum spins S would have mean-field and Curie–Weiss temperatures (S + 1)/S times as large as these classical ones.", "With a U the couplings and magnons may still be too strong. Classical spins order too low, which can hide that in the temperature.", "The remaining notes are on the crystal's structure and ground state.", "In our tests on five chlorides and bromides, the gap in r²SCAN with a U was up to 1.5 eV too narrow. We have tested no fluoride, whose gap may be several eV too narrow.", "r²SCAN+U can choose the wrong magnetic order, or give one to a crystal that really has none."], "caution": "Some of these results are doubtful; see the notes after them.", "structure": {"origin_choice": 2, "cell": {"a": 7.169, "c": 5.151}, "sites": [["Mn", "8g", 0.25, 0.0003, 0.0557], ["O", "2a", 0.75, 0.25, 0.75], ["F", "4d", 0.25, 0.25, 0.3325], ["F", "8f", 0.5409, 0.4591, 0.25]], "relaxed_in": "r²SCAN+U (U = 1.7 eV on Mn)", "starting_structure": "a calculated one from the Materials Project"}, "values": {"neel_temperature_K": null, "mean_field_temperature_K": null, "curie_weiss_temperature_K": -149, "model_keeps_the_order": false, "magnon_bandwidth_meV": null, "mean_spins_with_what_they_induce_μB": {"Mn": 5.0}, "chief_couplings": [{"pair": "Mn–Mn", "distance_Å": 3.23, "neighbours": 2, "spins": "half opposed", "J_meV": -8.3}, {"pair": "Mn–Mn", "distance_Å": 3.58, "neighbours": 1, "spins": "opposed", "J_meV": -11.6}, {"pair": "Mn–Mn", "distance_Å": 3.58, "neighbours": 1, "spins": "opposed", "J_meV": -1.4}, {"pair": "Mn–Mn", "distance_Å": 3.61, "neighbours": 4, "spins": "half opposed", "J_meV": -1.0}, {"pair": "Mn–Mn", "distance_Å": 3.63, "neighbours": 2, "spins": "opposed", "J_meV": -0.45}, {"pair": "Mn–Mn", "distance_Å": 4.04, "neighbours": 2, "spins": "half opposed", "J_meV": -1.8}, {"pair": "Mn–Mn", "distance_Å": 5.1, "neighbours": 4, "spins": "parallel", "J_meV": -0.12}]}, "ground_state": {"method": "r²SCAN+U", "program": "dft", "energy_above_hull_meV_per_atom": 4, "magnetic_order": "antiferromagnetic"}, "notes_on_the_results": {"notes": ["They are fitted to E = −Σ J e·e over pairs of unit vectors, so a positive J favours parallel spins. There are 7 couplings, out to 5.1 Å, which take in those of longer bonds. The fit misses the energies by 0.11 meV per spin, where those energies span 26 meV per spin.", "All of one atom's couplings add up to: Mn +13.4 meV. In such a sum each counts as positive where it favours this order. In the model, parallel spins lie 26 meV per spin above this order, with the structure held.", "Cooled in UppASD, the model ends in another collinear order, 0.38 meV per spin below this order. That gain is 5.4% of the cooled state's energy. In that state the Mn–Mn pairs at 3.58 Å that are opposed in this order have a mean cosine of 0.00, and the Mn–Mn pairs at 3.61 Å that are parallel in this order have a mean cosine of −1.00.", "In a classical Monte Carlo (UppASD) the cooled state orders at 10 K, against 55 K in mean field. Since that state isn't the collinear order that was calculated, neither of its temperatures is given as a value.", "The remaining notes are on the crystal's structure and ground state.", "Learned potentials relaxed some other structures of this formula and put them higher, and DFT didn't calculate them, so one may still be lower.", "In its magnetic order, a distortion shifts atoms by up to 0.02 Å, which is averaged out in the structure that is given."]}, "run_times": {"this_property": ["r²SCAN+U single point, 5 runs (22 atoms, 48 k-points, spin-polarised): 24 to 34 s each on 4 vCPUs (AMD EPYC), summing to 2.4 min.", "r²SCAN+U single point, 8 runs (spin-polarised): from 11 s (44 atoms, 3×3×3 k-mesh) to 22 s (44 atoms, 24 k-points) on 16 vCPUs (AMD EPYC), summing to 2.0 min.", "UppASD, classical Heisenberg Monte Carlo temperature scan with the model's ground state (8 spins and 64 couplings per cell, supercells of some thousands of spins): 25 s on 16 vCPUs (AMD EPYC).", "Together these used 48 vCPU-minutes."]}}